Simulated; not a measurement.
{"step": "cyclo[C(CH2CH3)CH2CH2CH2CH2CH]* → cyclo[C(CH2CH3)CH2CH2CH2CHCH]* + H*", "face": "Mo(111)", "about": "Part of a network of reactions for the thermal atomic layer deposition of Mo on itself. The slab was cut from the crystal at rev-vdW-DF2's lattice (a = 3.149 Å), and is 9.7 Å thick, with its lowest 50% of atoms held. In rev-vdW-DF2 its surface energy is 8% above that of the lowest face that was tried, (110). In rev-vdW-DF2's tests of this slab with Cl, CO and an adatom, a finer k-mesh than the energies' moved an energy of adsorption by up to 0.03 eV (1.5%), a wider cell (where the site was the same) by 0.010 eV (0.6%), and more held layers by 0.06 eV (3.7%), where the percentages are of those energies' mean size.", "method": "Plane-wave PAW DFT in our DFT code. rev-vdW-DF2 made the structures and vibrations, from starts that learned potentials proposed, and r²SCAN+rVV10, optB88-vdW and RPBE are single points on those structures. optB88-vdW is close kin to rev-vdW-DF2, so their agreement shows little, and RPBE has no dispersion, so it binds large fragments too weakly. A star marks what is adsorbed. Each fragment is alone in its cell on a clean face, where a film that grows is crowded and rough. Energies are electronic, with no zero-point energy unless they say so. The slab is Mo84, with its lowest 42 atoms held, in a cell of 1.20 nm² by 27.5 Å, with a dipole correction. Its k-mesh is 2×2 shifted for structures and 3×3 shifted for energies, which are extrapolated from a Gaussian smearing of 0.2 eV. Each energy had a search for lower electronic states. rev-vdW-DF2's also tested for a magnet, and the other methods have spin only where it found one. Wavenumbers are with the slab held still, so by the reduced mass the stretch of a bond to one of its atoms is too low, by up to about half where that atom is much the lighter. Reactants and products are each at their lowest found, and apart, from runs that aren't among those timed here. Free molecules and solids were relaxed in rev-vdW-DF2 too, in cells and meshes of their own, and each method has one cutoff for them and the slab. Atoms count as bonded within 1.22 times the sum of their covalent radii plus 0.1 Å, and hollows of different stacking aren't told apart.", "search": "The learned potential PET-MAD began 18 scans and 40 guesses with the bonds half made, and refined the lowest, which it also tried at 24 other places. Another learned potential climbed from 32 copies of the lowest tops. DFT tried 3 of the lowest paths, and a lower one may exist. Moves between sites and conformers are taken to be faster than the step. One calculator jumped between all these structures, which is the likely cause of any warning on its trajectory's energy.", "known_errors": ["Against 15 barriers of small molecules on Ru, Rh, Ir and NiAl, derived from measurements (three are those of functionals that match molecular beams, one of them RPBE), the mean absolute error was 0.41 eV (46% of the mean size) in rev-vdW-DF2, 0.50 (55%) in r²SCAN+rVV10, 0.35 (39%) in optB88-vdW and 0.16 (18%) in RPBE. On average rev-vdW-DF2 put the 7 from the gas 0.56 eV (77%) too low, the 5 splittings on the surface 0.29 eV (31%) too low and the 3 recombinations 0.28 eV (22%) too high. In rev-vdW-DF2, 29 differences between them of over 0.2 eV (0.87 on average) were 58% off, and 86% had the right sign. So rev-vdW-DF2 missed our pass mark (0.2 eV and 25%, with differences under 50% off and 85% right in sign). RPBE met it. Trends between faces are barely tested. No measured case had a halogen, a precursor or a large ligand, or was on Mo or a silicide.", "A random 162 steps were searched again on PET-MAD alone, about three times as hard and from another seed. In rev-vdW-DF2 its top was over 0.1 eV lower (about 14% of a typical barrier) in 24, and that much higher in 11. Only 10 of the lower ones were converged saddles that lead to the products, and those were at most 0.5 eV lower.", "As a test of the program alone, VASP made r²SCAN+rVV10 single points on the same structures for 1099 steps of smaller fragments without spin. Its barriers differed from our DFT code's by a mean 0.004 eV (0.6% of their mean size), and by at most 0.03."], "outcome": "The top is a saddle that was converged on DFT's forces, with a negative curvature along its mode. DFT relaxations from its two sides gave the structures before and after it. Those could stop at 0.05 eV/Å, so either may be a shelf and no true minimum.", "top_above_the_reactants_eV": {"rev-vdW-DF2": 0.16, "r²SCAN+rVV10": 0.16, "optB88-vdW": 0.2, "RPBE": 0.21, "range": "0.05 eV, 27% of their mean size (0.04 eV without RPBE)"}, "top_above_the_free_molecule_eV": {"rev-vdW-DF2": -1.31, "r²SCAN+rVV10": -1.63, "optB88-vdW": -1.21, "RPBE": 0.52, "range": "2.15 eV, 184% of their mean size (0.42 eV without RPBE)", "signs": "differ, but only by RPBE's"}, "reaction_energy_eV": {"rev-vdW-DF2": -0.45, "r²SCAN+rVV10": -0.5, "optB88-vdW": -0.44, "RPBE": -0.41, "range": "0.09 eV, 20% of their mean size (0.06 eV without RPBE)", "signs": "agree"}, "rates": {"about": "By transition-state theory, at kT/h over the highest in free energy of the top and the two sides, with no tunnelling, diffusion or count of equivalent paths. Where two fragments meet, a constant is per site, and is to be multiplied by both coverages. The adsorbate's atoms vibrate harmonically on a rigid slab, with imaginary modes and those under 50 cm⁻¹ raised to that, which understates the entropy of what is loosely bound.", "°C": [200, 300, 400], "forward": {"rev-vdW-DF2_zero_point_change_to_the_top_eV": -0.12, "rev-vdW-DF2_prefactor_over_the_top_at_300_°C_per_s": "4.4e+12", "log10_rate_constant_per_s": {"rev-vdW-DF2": [12.2, 12.3, 12.4], "r²SCAN+rVV10": [12.2, 12.3, 12.4], "optB88-vdW": [11.8, 12.0, 12.1], "RPBE": [11.7, 11.9, 12.1], "range": [0.5, 0.4, 0.3], "range_without_RPBE": [0.4, 0.3, 0.3]}}, "backward": {"rev-vdW-DF2_zero_point_change_to_the_top_eV": 0.04, "rev-vdW-DF2_prefactor_over_the_top_at_300_°C_per_s": "2.9e+12", "log10_rate_constant_per_s": {"rev-vdW-DF2": [5.6, 6.8, 7.6], "r²SCAN+rVV10": [5.1, 6.4, 7.3], "optB88-vdW": [5.2, 6.5, 7.4], "RPBE": [5.5, 6.8, 7.6], "range": [0.5, 0.4, 0.3], "range_without_RPBE": [0.5, 0.4, 0.3]}}, "from_the_gas": {"about": "Of an ideal gas that is trapped at every collision, and then either leaves or takes this step, on 15 sites a nm².", "collisions_per_site_and_s_at_10_Pa": [7700.0, 7000.0, 6400.0], "log10_chance_per_collision": {"rev-vdW-DF2": [0.0, 0.0, 0.0], "r²SCAN+rVV10": [0.0, 0.0, 0.0], "optB88-vdW": [0.0, 0.0, 0.0], "RPBE": [-9.7, -9.0, -8.5], "range": [9.7, 9.0, 8.5], "range_without_RPBE": [0.0, 0.0, 0.0]}}}, "in_rev-vdW-DF2": {"apart": {"cyclo[C(CH2CH3)CH2CH2CH2CH2CH]*": "C to 2 Mo (×2); C to 1 Mo (×2); H to 1 Mo (×2)", "cyclo[C(CH2CH3)CH2CH2CH2CHCH]*": "C to 1 Mo (×3); H to 1 Mo (×2); C to 2 Mo (×2)", "H*": "H to 2 Mo"}, "along_the_path": {"before": {"eV_against_the_top_on_the_structures_mesh": -0.16, "parting_C11–H13_Å": 1.17, "bonded": "C to 2 Mo (×2); C to 1 Mo (×2); H to 1 Mo (×2)"}, "top": {"eV_against_the_top_on_the_structures_mesh": 0.0, "parting_C11–H13_Å": 1.5, "bonded": "C to 2 Mo (×2); C to 1 Mo (×2); H to 1 Mo (×2)"}, "after": {"eV_against_the_top_on_the_structures_mesh": -0.53, "parting_C11–H13_Å": 2.71, "bonded": "C to 2 Mo (×2); C to 1 Mo (×2); H to 2 Mo; H to 1 Mo"}}, "at_the_top": {"bonds_to_the_slab_Å": {"C8–Mo(s)": [2.38, 2.46], "C9–Mo(s)": [2.33, 2.5], "C11–Mo(s)": [2.33], "H13–Mo(s)": [1.83], "C20–Mo(s)": [2.43], "H22–Mo(s)": [1.99]}, "own_bonds_Å": {"C1–C5": 1.53, "C5–C8": 1.53, "C8–C9": 1.51, "C9–C11": 1.48, "C11–C14": 1.52, "C14–C17": 1.52, "C8–C20": 1.54, "C17–C20": 1.53, "C20–H22": 1.17}, "bader_charge_e": -0.91, "bader_charges_e": {"C1": 0.02, "C5": 0.06, "C8": -0.27, "C9": -0.28, "C11": -0.13, "C14": 0.05, "C17": 0.06, "C20": -0.07}, "work_function_eV": {"clean": 4.27, "with_it": 3.46}, "d_band_centre_of_the_bonded_atoms_when_clean_eV": -0.13, "largest_move_of_a_slab_atom_Å": 0.18, "wavenumbers_cm-1": "830i 78 86 107 147 159 191 201 224 244 297 314 376 431 452 466 570 655 688 704 753 815 843 847 889 901 946 982 999 1027 1037 1053 1091 1098 1134 1158 1183 1247 1253 1273 1293 1295 1305 1315 1333 1351 1357 1381 1426 1443 1445 1543 1635 2172 2669 2712 2930 2936 2941 2944 2959 2972 2977 2985 3003 3007", "structure_Å": "C1 0.00 0.00 3.92; H2 0.53 -0.90 4.26; H3 -1.06 -0.10 4.20; H4 0.42 0.86 4.46; C5 0.16 0.16 2.40; H6 -0.18 -0.81 1.96; H7 1.22 0.25 2.13; C8 -0.65 1.30 1.77; C9 -2.13 0.99 1.76; H10 -2.34 -0.02 2.12; C11 -3.14 1.97 2.22; H12 -3.89 1.52 2.88; H13 -4.04 2.62 1.21; C14 -2.65 3.32 2.72; H15 -2.52 4.01 1.85; H16 -3.41 3.78 3.37; C17 -1.30 3.20 3.41; H18 -0.96 4.19 3.77; H19 -1.36 2.53 4.28; C20 -0.28 2.65 2.41; H21 0.73 2.58 2.86; H22 -0.22 3.56 1.67; Mo(s) -1.23 0.74 -0.55; Mo(s) 0.49 2.56 0.10; Mo(s) -3.77 1.17 0.12"}}, "notes": ["In RPBE the reactant lies above the free molecule at this structure, so that method's rates here mean little.", "No barrier was sought between the gas and its adsorbed state."], "run_times": ["a search for a fragment's poses with the learned potential PET-MAD (106 atoms): 716 s on 16 vCPUs (Intel Xeon).", "a search for a step's saddles with the learned potential PET-MAD (106 atoms): 515 s on 16 vCPUs (Intel Xeon).", "rev-vdW-DF2 search for a saddle and its ends in our DFT code, with the learned potential PET-MAD choosing the steps (106 atoms): 1,101 s on 16 vCPUs (AMD EPYC).", "rev-vdW-DF2 relaxation of a slab in our DFT code (84 atoms): 71 s on 16 vCPUs (Intel Xeon).", "rev-vdW-DF2 single point on a slab in our DFT code, with a search for lower electronic states, 3 runs (84 to 106 atoms): 73 to 993 s each on 16 vCPUs (AMD EPYC, Intel Xeon).", "r²SCAN+rVV10 single point on a slab in our DFT code, with a search for lower electronic states, 2 runs (84 to 106 atoms): 220 to 234 s each on 16 vCPUs (AMD EPYC).", "optB88-vdW single point on a slab in our DFT code, with a search for lower electronic states, 2 runs (84 to 106 atoms): 70 to 166 s each on 16 vCPUs (AMD EPYC, Intel Xeon).", "RPBE single point on a slab in our DFT code, with a search for lower electronic states, 2 runs (84 to 106 atoms): 65 to 80 s each on 16 vCPUs (AMD EPYC).", "searches for saddles and their ends with a learned potential, and not DFT (106 atoms): 22 s on one shared H100.", "rev-vdW-DF2 force constants of an adsorbate by finite differences in our DFT code, 4 runs (106 atoms): 789 to 1,573 s each on 16 vCPUs (AMD EPYC, Intel Xeon)."]}